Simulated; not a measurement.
{"formula": "YAg2Zn2", "space_group": "I4/mmm", "property": "orbital make-up of the electronic states", "method": {"name": "r²SCAN, with Löwdin's projections of the states", "program": "our DFT code", "known_error": "In our tests on 61 crystals, our DFT code and VASP agreed within 0.05 eV on a centre and 1 point on a share nine times in ten, but another choice of orbitals often changes a share by 10 to 60% of itself, and typically moves a centre by 0.1 eV, or by 0.3 for an early metal's d and 0.7 for a metal's p."}, "notes": ["Our DFT code projects the states on free atoms' orbitals, made orthogonal by Löwdin's method, and our own script averages over energy, so counts and shares are approximate.", "A shell's centre is the mean energy of the middle 80% of its filled states, over all its element's atoms, and its marks are the means around their 10% and 90% points. Its count includes its share of the bonds, so a formally empty shell has one too.", "In our tests against measurement (in arXiv:1505.05245 and arXiv:2007.11150), r²SCAN put the d states of Zn and Cd 1.6 to 3.2 eV too high.", "Energies are from the Fermi level, and states are counted down to −12 eV, or −17 for Y 4d and Zn 3d. A shell may have gaps between its marks, so its centre is a mean and needn't be a level. Weight in a distant band can pull a mark far out, and the centre too.", "Densities of states are of both spins, and are converged to about 5%, except beside narrow peaks and in dips. Those at the Fermi level are averaged over about 0.1 eV, so beside a steep edge they take in its tail.", "The d shell of Y is wide enough to take in part of the neighbours' states, so its weight in the filled states and at the Fermi level can be too high."], "caution": "Some of these results are doubtful; see the notes after them.", "structure": {"cell": {"a": 4.106, "c": 11.382}, "sites": [["Y", "2a", 0, 0, 0], ["Ag", "4d", 0, 0.5, 0.25], ["Zn", "4e", 0, 0, 0.3937]], "relaxed_in": "r²SCAN", "starting_structure": "a calculated one from the Alexandria database"}, "values": {"filled_shells": {"Y 4d": {"electrons_per_atom": 2.4, "centre_eV": -1.9, "lower_mark_eV": -5.9, "upper_mark_eV": -0.2}, "Ag 4d": {"electrons_per_atom": 9.8, "centre_eV": -5.05, "lower_mark_eV": -6.4, "upper_mark_eV": -4.1}, "Zn 3d": {"electrons_per_atom": 10.0, "centre_eV": -7.53, "lower_mark_eV": -7.9, "upper_mark_eV": -6.9}}, "states_at_the_fermi_level_per_eV_per_atom": 0.48, "mean_states_per_eV_per_atom_in_ranges_from_the_fermi_level": {"−1.5 to 0 eV": 0.45, "−0.3 to 0 eV": 0.49, "0 to 0.3 eV": 0.51, "0 to 1.5 eV": 0.5}, "shares_at_the_fermi_level_percent": {"Y 4d": 50, "Ag 4d": 4, "Zn 3d": 1, "the rest": 45}, "states_at_the_fermi_level_per_eV_per_atom_of_its_element": {"Y 4d": 1.2, "Ag 4d": 0.05, "Zn 3d": 0.011}}, "ground_state": {"method": "r²SCAN", "program": "our DFT code", "energy_above_hull_meV_per_atom": 72, "magnetic_order": "none"}, "notes_on_the_results": {"notes": ["Within 1.5 eV of the Fermi level the density of states, per eV and atom and averaged over about 0.1 eV, is highest (0.68) at +0.70 eV. It stays above half of that from −1.28 to +1.33 eV. Within 1.5 eV of the Fermi level it is lowest (0.23) at the upper end of that range.", "The rest of the states lies in shells that aren't named, such as most elements' outer s, or in no orbital, as between the atoms. At the Fermi level it is so large that the named shells are a poor description. Most metals' empty p shells aren't projected on, so their neighbours' counts and shares take in part of that weight."]}, "run_times": {"this_property": ["Our DFT code, r²SCAN single point with density of states (5 atoms, 9×9×9 k-mesh, 17×17×17 k-mesh for the density of states): 38 s on 4 vCPUs (Intel Xeon)."]}}